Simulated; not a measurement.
{"formula": "CdZnO2", "space_group": "P3m1", "property": "lattice thermal conductivity", "of": {"temperature_K": 300}, "method": {"name": "the phonons' Boltzmann equation with three-phonon, four-phonon and isotope scattering, and wave-like tunnelling between branches, on forces from r²SCAN", "program": "The DFT code, phono3py 4.13 and FourPhonon 1.3, with our own scripts for the force constants", "known_error": "In our test of r²SCAN near 300 K on 44 crystals that are bonded in three dimensions, it lay typically 13% above single crystals' measured values and 50% above polycrystals', and one in ten was off by a factor of 2."}, "notes": ["Cd and Zn are ordered here on sites with like surroundings, over which a real sample may mix them at random. The conductivity is the ordered model's. Scattering by disorder is left out, so the disordered alloy's may be several times lower, above all where it mixes unlike masses.", "The conductivity is a mean over directions, for the perfect lattice as it is at 0 K, whether or not that survives to this temperature.", "The force constants were fitted to the forces in 150 randomly displaced supercells, with Born charges found by perturbation theory with r²SCAN.", "The strongest bonds set the cubic forces' share, which says little of a loosely held atom.", "The carriers' medians are weighted by the heat that each mode carries, and that of the free path needn't be the product of the other two. These medians follow whichever modes still carry the heat, so more scattering can raise them.", "Branches are counted from the lowest at each wavevector.", "The phonons' mesh has 3,971 wavevectors, and a listed mode's share of the heat is that of all its equivalent wavevectors together. The modes nearest Γ also stand for the longer waves that the mesh misses, so their shares, and those of the lowest frequencies, depend on the mesh. The four-phonon rates are sampled at random, so the lifetime and share of a mode that is scattered mostly that way can be far off.", "Tunnelling between branches is in the conductivity, and is left out of the shares of the heat and of the medians.", "The grains' walls are taken to scatter every phonon. The values by axis within one grain include tunnelling.", "Wavevectors q are in the reciprocal axes of the conventional cell.", "The remaining notes are on the crystal's structure and ground state.", "The gap of an oxide of Zn, Cd, In or tetravalent Sn in r²SCAN is often half the real one."], "caution": "Some of these results are doubtful; see the notes after them.", "values": {"conductivity_W_per_m_K": 12, "conductivity_by_axis_W_per_m_K": {"a": 13, "b": 13, "c": 9.8}, "isotopically_pure_conductivity_W_per_m_K": 13, "conductivity_in_100_nm_grains_W_per_m_K": 8.0, "conductivity_by_axis_within_one_100_nm_grain_W_per_m_K": {"a": 9.1, "b": 9.1, "c": 6.0}, "frequency_below_which_heat_is_carried_in_100_nm_grains_cm-1": {"50%": 74, "90%": 163}, "percent_of_heat_by_the_lowest_three_branches_in_100_nm_grains": 67, "lattice_thermal_diffusivity_mm2_per_s": 4.9, "isochoric_heat_capacity_MJ_per_m3_K": 2.48, "heat_carriers": {"median_free_path_nm": 29, "median_speed_km_per_s": 2.0, "median_lifetime_ps": 15, "percent_of_heat_capacity_that_carries_half_the_heat": 3.8}, "frequency_below_which_heat_is_carried_cm-1": {"50%": 61, "90%": 137}, "percent_of_heat_by_frequency_cm-1": {"0 to 20": 9, "20 to 40": 23, "40 to 60": 17, "60 to 80": 20, "80 to 100": 11, "100 to 120": 8, "120 to 140": 4, "140 to 160": 2, "160 to 180": 2, "180 to 200": 2, "over 200": 3}, "percent_of_heat_by_branch": {"1": 23, "2": 30, "3": 22, "4": 8, "5": 13, "6": 1, "7 to 12": 2}, "modes_that_carry_the_most_heat": [{"branch": 3, "at": "q = (1/19, 0, 0)", "equivalent_wavevectors": 6, "frequency_cm-1": 29, "speed_km_per_s": 4.7, "lifetime_ps": 120, "percent_of_heat": 4.7}, {"branch": 1, "at": "q = (1/19, 0, 0)", "equivalent_wavevectors": 6, "frequency_cm-1": 11, "speed_km_per_s": 2.0, "lifetime_ps": 300, "percent_of_heat": 2.2}, {"branch": 2, "at": "q = (1/19, 0, 1/11)", "equivalent_wavevectors": 6, "frequency_cm-1": 18, "speed_km_per_s": 3.4, "lifetime_ps": 110, "percent_of_heat": 1.9}, {"branch": 3, "at": "q = (0, 0, 1/11)", "equivalent_wavevectors": 2, "frequency_cm-1": 32, "speed_km_per_s": 5.8, "lifetime_ps": 90, "percent_of_heat": 1.8}, {"branch": 3, "at": "q = (0, 1/19, 1/11)", "equivalent_wavevectors": 6, "frequency_cm-1": 40, "speed_km_per_s": 4.8, "lifetime_ps": 43, "percent_of_heat": 1.5}, {"branch": 3, "at": "q = (1/19, 0, 1/11)", "equivalent_wavevectors": 6, "frequency_cm-1": 39, "speed_km_per_s": 4.7, "lifetime_ps": 43, "percent_of_heat": 1.5}, {"branch": 2, "at": "q = (0, 1/19, 1/11)", "equivalent_wavevectors": 6, "frequency_cm-1": 16, "speed_km_per_s": 3.4, "lifetime_ps": 79, "percent_of_heat": 1.4}, {"branch": 3, "at": "q = (1/19, 1/19, 1/11)", "equivalent_wavevectors": 12, "frequency_cm-1": 56, "speed_km_per_s": 4.2, "lifetime_ps": 25, "percent_of_heat": 1.1}], "heat_capacity_weighted_anharmonic_linewidth_percent_of_frequency": 1.6, "cubic_forces_at_classical_thermal_displacements_percent_of_harmonic": 23, "four_phonon_percent_of_heat_carrying_phonons_scattering": 18, "tunnelling_percent_of_conductivity": 1}, "structure": {"cell": {"a": 3.381, "c": 5.623}, "sites": [["Cd", "1a", 0, 0, 0], ["Zn", "1b", "1/3", "2/3", 0.4928], ["O", "1a", 0, 0, 0.391], ["O", "1b", "1/3", "2/3", 0.8371]], "relaxed_in": "r²SCAN", "starting_structure": "a calculated one from the Materials Project"}, "ground_state": {"method": "r²SCAN", "program": "dft", "energy_above_hull_meV_per_atom": 92, "magnetic_order": "none"}, "notes_on_the_results": {"notes": ["The conductivity would be 27% higher without four-phonon scattering, and 6% lower in the relaxation-time approximation.", "Our own correction for the longest sound waves, which phono3py's mesh samples poorly, gives 7% of the conductivity.", "By the fitted force constants, the lowest optical mode at Γ is 65 cm⁻¹, moving the atoms mostly perpendicular to c, with 52% of its kinetic energy on Zn, 36% on Cd and 13% on O; and the lowest mode of the waves that double the cell, at A, is 34 cm⁻¹, moving the atoms mostly perpendicular to c, with 66% of its kinetic energy on Cd, 21% on Zn and 13% on O. Under 40 cm⁻¹ the fit can be off by tens of cm⁻¹, and can hide a weak instability. A mode can be low because its atoms are heavy, so these shares needn't show which atom is held most loosely.", "A separate calculation of its harmonic spectrum, by frozen waves, found no imaginary mode at its own wavevectors.", "The remaining notes are on the crystal's structure and ground state.", "Another structure of this formula, one from Alexandria in space group Pna2_1, lies 51 meV per atom below the crystal."]}, "run_times": {"this_property": ["Drawing of randomly displaced supercells: 1 s on 4 vCPUs (AMD EPYC).", "r²SCAN single point, 140 runs: from 8 s (20 atoms, 60 k-points) to 39 s (32 atoms, 120 k-points) on 16 vCPUs (AMD EPYC), summing to 32 min.", "r²SCAN single point, 14 runs (16 atoms): from 15 s (4×4×4 k-mesh) to 26 s (80 k-points) on 4 vCPUs (AMD EPYC), summing to 4.5 min.", "r²SCAN DFPT permittivity and Born charges with their ground state (4 atoms, 847 k-points, further k-points of its own for the field's response): 23 s on 16 vCPUs (AMD EPYC).", "phono3py and FourPhonon, phonon Boltzmann transport with three-phonon scattering and randomly sampled four-phonon processes, after a fit of force constants to given forces (4 atoms, 3,971 three-phonon q-points): 5.1 min on 16 vCPUs (AMD EPYC).", "Together these used 10 vCPU-hours."]}}